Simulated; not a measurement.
{"formula": "Ag3SnF8", "space_group": "C222", "property": "Mössbauer parameters", "of": {"nucleus": "119Sn"}, "method": {"name": "r²SCAN", "program": "dft", "known_error": "In our tests its isomer shifts missed 27 measured ones by 0.12 mm/s on average, and its splittings were typically a quarter off, and too large for tin(II)."}, "notes": ["The parameters are for atoms at rest. Velocities are for the γ ray of 23.87 keV. The splitting has the sign of eQVzz, for the excited level's tabulated quadrupole moment Q of −132 mb (Stone, IAEA, INDC(NDS)-0833, 2021).", "The hyperfine field rests on the calculated magnetic order, leaves out its orbital and dipolar parts, and isn't given as a value. At Sb in Pd₂MnSb it was 15% too large (Phys. Rev. C 13, OSTI 7362589).", "The isomer shift is against CaSnO₃ or SnO₂, from the density at the nucleus by a straight line that is fitted to the measured shifts of 27 sites. How well it ranks similar crystals hasn't been tested.", "Spin–orbit coupling is left out, which can move the gradients at and beside Sn. In our tests it moved some heavy elements' by next to nothing, and Bi's in Bi₂Se₃ by over half.", "The gradients are those of the magnetic state, whose order, uneven filling of the orbitals or slight distortion can give a site a gradient or an asymmetry that the structure's symmetry forbids.", "Where the asymmetry is near 1, the signs and Vzz's axis say little.", "The remaining notes are on the crystal's structure and ground state.", "Without a U, r²SCAN can turn an insulating oxide or halide with moments into a metal.", "r²SCAN can give a metal moments that are too large, or that the real one lacks, and can choose the wrong order."], "caution": "The crystal's structure or ground state is in some doubt; see the notes after the results.", "values": {"sites": {"Sn": {"isomer_shift_mm_per_s": -0.21, "quadrupole_splitting_mm_per_s": -0.44, "Vzz_1e21_V_per_m2": 4.67, "asymmetry": 0.92, "Vzz_axis": "along b (towards a neighbouring F)", "contact_hyperfine_field_T": null}}}, "structure": {"cell": {"a": 5.629, "b": 10.987, "c": 6.924}, "sites": [["Ag", "2a", 0, 0, 0], ["Ag", "4k", 0.25, 0.25, 0.7625], ["Sn", "2d", 0, 0, 0.5], ["F", "4g", 0, 0.193, 0], ["F", "4h", 0, 0.1826, 0.5], ["F", "8l", 0.2402, 0.0126, 0.7056]], "relaxed_in": "r²SCAN", "starting_structure": "a calculated one from the Alexandria database"}, "ground_state": {"method": "r²SCAN", "program": "dft", "energy_above_hull_meV_per_atom": 69, "magnetic_order": "ferromagnetic", "kind_of_order_is_decided_in_this_method": false}, "notes_on_the_results": {"notes": ["At Sn the calculation gives a contact hyperfine field of −1.7 T, counted as positive along the crystal's net spin moment.", "By Löwdin's projections, Sn's valence shell holds 0.73 s and 1.23 p electrons, of which the p orbital along the axis of Vzz holds 0.41 electrons, and the two across it 0.41 each on average. These counts move charge from anions to cations, so they compare only between sites with like neighbours, and to about 0.03 electron. In our tests an imbalance of under 0.2 electron followed the gradient poorly. In a few test crystals an s electron was worth about +3.6 mm/s of shift, and a p electron −0.4.", "The remaining notes are on the crystal's structure and ground state.", "The magnetic order is undecided, since the lowest states are too close to rank with confidence."]}, "run_times": {"this_property": ["r²SCAN single point with electric field gradients, 2 runs (12 atoms, spin-polarised): 44 s (480 k-points) and 85 s (960 k-points) on 16 vCPUs (AMD EPYC).", "r²SCAN single point (12 atoms, 480 k-points, spin-polarised): 63 s on 16 vCPUs (AMD EPYC).", "Together these used 51 vCPU-minutes."]}}